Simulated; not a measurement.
{"formula": "AgAlTe2", "space_group": "I-42d", "property": "point defect", "of": {"defect": "Sb on Te's site"}, "method": {"name": "HSE06 supercell at one k-point, with the atoms held where r²SCAN+rVV10 left them after a search in PBEsol, and corrected for its size", "program": "VASP 6.6.1, with our DFT code for the band gap and the permittivities, and pydefect 0.10.1 for the correction", "known_error": "Only two deep acceptors' levels were checked, which were 0.06 and 0.13 eV deeper than measured."}, "notes": ["Charges from +3 to −1 were calculated, in a supercell of 48 atoms whose images lie 11.7 Å apart. There, at one mean-value k-point, away from Γ, VASP relaxed twelve defect structures with PBEsol, and then, with r²SCAN+rVV10, the best at each charge that the defect held. A relaxation stops, often at its first step in the second functional, once it is predicted to gain under 4 meV more in the first or 8 meV in the second, and that gain is counted. One that runs out of steps may have up to 50 meV left. The size correction (after Kumagai and Oba) uses a static permittivity of 9.3 to 9.4 by axis.", "Only the nearest neighbours are listed, so longer bonds may be left out.", "The remaining notes are on the crystal's structure and ground state.", "r²SCAN+rVV10 puts Cu's and Ag's filled d levels too high, so such a compound's gap is typically 0.6 to 1.1 eV too narrow, and can close.", "With spin–orbit coupling a gap in r²SCAN+rVV10 is usually too narrow, so it needn't be nearer the real one than the gap without."], "values": {"host_band_gap_eV": 2.12, "stable_charges": [0, -1], "transition_levels": [{"charges": "0/-1", "above_valence_band_eV": 0.65, "below_conduction_band_eV": 1.46}]}, "structure": {"cell": {"a": 6.344, "c": 12.019}, "sites": [["Ag", "4a", 0, 0, 0], ["Al", "4b", 0, 0, 0.5], ["Te", "8d", 0.2706, 0.25, 0.125]], "relaxed_in": "r²SCAN+rVV10", "starting_structure": "a measured one from the Crystallography Open Database"}, "ground_state": {"method": "r²SCAN+rVV10", "program": "our DFT code", "energy_above_hull_meV_per_atom": 0, "magnetic_order": "none"}, "notes_on_the_results": {"notes": ["VASP then ran HSE06 on four of the defect's structures and on the perfect cell, with the atoms held. Those are the states that were stable in r²SCAN or might become so, and the hybrid hasn't tested any other charge. The valence-band top is the perfect cell's highest level, moved by r²SCAN's step from its k-point to the true top, and the gap of 2.1 eV is HSE06's by our DFT code. These values leave out spin–orbit coupling, which narrows the ground state's gap by 0.16 eV.", "As the Fermi level rises through the gap, the defect's charge goes from 0 to −1. (0/−1) lies 0.65 eV above the valence-band top and 1.46 eV below the conduction-band bottom. No positive state was found to be stable in the gap (though the crossing (+1/0) lies only 0.13 eV inside the valence band).", "Counting from the valence-band top, the study from r²SCAN+rVV10's energies, in the same gap, has (0/−1) at 0.74 eV.", "At a charge of −1, it has 2 Al at 2.57 Å and 2 Ag at 2.69 Å, where Te had 2 Al at 2.62 Å and 2 Ag at 2.78 Å. At a charge of 0, with one unpaired electron and 45% of the atoms' spin on one Sb, it has 2 Al at 2.63 Å and 2 Ag at 2.74 Å, where Te had 2 Al at 2.62 Å and 2 Ag at 2.78 Å."]}, "run_times": {"this_property": ["Our DFT code, r²SCAN single point, 2 runs (8 atoms): 4 s (36 k-points) and 7 s (147 k-points) on 4 vCPUs (AMD EPYC).", "Our DFT code, r²SCAN single point with band energies, 3 runs (8 atoms): from 6 s (36 k-points, bands at 3 k-points) to 15 s (36 k-points, bands at 49 k-points) on 4 vCPUs (AMD EPYC), summing to 27 s.", "Our DFT code, HSE06 single point with band energies (8 atoms, 75 k-points, bands at 4 k-points): 1.8 min on 16 vCPUs (AMD EPYC).", "Our DFT code, r²SCAN DFPT Γ-point phonons, permittivity and Born charges with their ground state (8 atoms, 75 k-points, 6×6×6 k-mesh for the density and further k-points of its own for the field's response): 60 s on 16 vCPUs (AMD EPYC).", "pydefect, finite-size charge corrections, 21 runs: 2 to 3 s each on 4 vCPUs (Intel Xeon), summing to 44 s.", "Its runs, timed or not, include those on the perfect crystal, and the semilocal search for the defect's structures."]}}